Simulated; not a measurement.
{"formula": "ZrIr", "space_group": "Pm-3m", "property": "relaxed structure and ground state", "method": {"name": "LDA", "program": "dft", "in_general": "The crystal is relaxed with density functional theory in a plane-wave PAW code, using LDA, the local density approximation, with spin. DFT starts from a learned potential's guess (PET-MAD or PET-OMat) where that lies near the starting structure, and from the starting structure too where the guess goes far. A few collinear magnetic orders are tried wherever a moment survives, and the relaxation keeps the starting symmetry unless such an order lowers it. All this is at 0 K, for perfectly ordered crystals, without zero-point energy, spin–orbit coupling, a Hubbard U or long-range dispersion forces.", "caveats": ["Its PAW files were made for PBE, and in tests two programs' LDA formation energies typically differed by 0.01 eV per atom, and by 0.02 in oxides."]}, "structure": {"cell": {"a": 3.246}, "sites": [["Zr", "1a", 0, 0, 0], ["Ir", "1b", 0.5, 0.5, 0.5]], "relaxed_in": "LDA", "starting_structure": "a calculated one from the Materials Project", "before_relaxation": {"space_group": "Pm-3m", "cell": {"a": 3.317}, "sites": [["Zr", "1a", 0, 0, 0], ["Ir", "1b", 0.5, 0.5, 0.5]]}}, "values": {"volume_Å3_per_atom": 17.11, "density_g_per_cm3": 13.76, "formation_energy_eV_per_atom": -0.771, "band_gap_eV": 0.0, "magnetic_order": "none"}, "notes_on_the_results": {"notes": ["Relaxed ZrIr: space group Pm-3m, 2 atoms in the primitive cell, 17.11 Å³ per atom, 13.76 g/cm³", "Neighbours: Zr has 8 Ir at 2.81 Å and 6 Zr at 3.25 Å. Ir has 8 Zr at 2.81 Å and 6 Ir at 3.25 Å.", "Formation energy: −0.771 eV per atom, from ω-Zr (space group P6/mmm; LDA puts this form 15 meV per atom lower than hcp Zr) and fcc Ir (space group Fm-3m).", "Magnetism: no moments. No lower state came from starting with parallel or opposed spins.", "Band gap (LDA): none, so it is a metal. The density of states at the Fermi level, averaged over about 0.1 eV, is 0.88 per eV per atom."]}, "run_times": {"this_calculation": ["The learned potential PET-MAD, first guess at the structure, which DFT may not use (2 atoms): 11 s on 4 vCPUs (Intel Xeon).", "LDA single point, 13 runs: from 5 s (2 atoms, 256 k-points, spin-polarised) to 13 s (4 atoms, 1,024 k-points, spin-polarised, light settings) on 4 vCPUs (AMD EPYC), summing to 1.8 min.", "LDA relaxation, 2 runs (2 atoms, 5 steps): 10 s (2,916 k-points) and 15 s (6,912 k-points) on 4 vCPUs (AMD EPYC).", "LDA single point with band energies (2 atoms, 1,372 k-points, bands at 204 k-points): 6 s on 4 vCPUs (AMD EPYC).", "Together these used 9.9 vCPU-minutes."]}}